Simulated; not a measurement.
{"title": "the first reaction of F₂ near the Si–Si dimer bond of (*Si)₂(*SiH)SiH, on Si(100)-(2×1), with one H on each dimer atom (doped with As)", "sort": "an etchant's first reaction at a bond", "process": "chemical etching, by neutral molecules or atoms in a vacuum, with no ions, light or solvent", "equation": "the surface + F₂(g) → F (on its neighbour Si48) + F (on the site's own Si49), with the surface's Si48–Si49 parted", "notation": "A star marks an atom that is bound to the rest of the solid, a dot a dangling bond, and (g) one molecule or atom in the gas.", "surface": "Si(100)-(2×1), with one H on each dimer atom. As took the place of one Si atom below the surface, two bonds from the reacting atom. The cell is neutral.", "molecules": ["F₂, fluorine"], "method": {"slab": "The slab was cut from the bulk crystal, with 7 atomic layers and an H-capped back. The lowest 2 layers and their H are held. For this record DFT relaxed all but the 32 held atoms of the slab's 80 (Si₅₅AsH₂₄), in a periodic cell of 10.87 by 10.87 Å at 90° (1.18 nm²) that is 25 Å high. The cell's sides and the held atoms' places were set beforehand, with our DFT code, another plane-wave PAW code.", "dft": "Plane-wave PAW DFT in VASP 6.6.1, with a cutoff of 500 eV, a 2×2 mesh of k-points shifted from Γ by 0.5 and 0.5 of a step, Gaussian smearing of 0.01 eV and a dipole correction. Each gas is one molecule in a box, at the same cutoff. The PAW datasets are VASP's As_GW, F_GW_new, H_GW and Si, whose projectors are applied in real space on slabs. Structures were converged on r²SCAN+rVV10's own forces, to 0.03 eV/Å unless a doubt says otherwise, by our optimiser, in which a learned potential only chooses the next point. Each energy is then a single point from a fresh start, with its total moment held at a whole number. Where a closed shell on a slab had orbitals that polarise easily, or a narrow gap, a start with opposed moments was tried too, and a triplet if that won, if the gap was narrow or, in r²SCAN+rVV10, if one atom had filled and empty levels close together. A molecule with a small gap was tried at other total moments. Other methods began from r²SCAN+rVV10's moments, and on a slab kept an open shell's total. The lowest state is given, and that search can miss a lower one. The values in HSE06-D3(BJ), rev-vdW-DF2 and RPBE are such single points on r²SCAN+rVV10's structures, and not those methods' own minima or saddles. RPBE has no dispersion term, so can put a state that dispersion binds, as it does a large adsorbed molecule, far too high. Short launches in RPBE start each run, seed its spins, and print the charges of r²SCAN+rVV10's orbitals, which they then hold still. Their energies and forces, of which VASP can warn, aren't used. HSE06's exact exchange is on VASP's coarser grid (PRECFOCK = Fast), which by an estimate puts about 1% of such cases off by 0.02 to 0.05 eV, or over 10% of a small value.", "search": "Paths were searched with the potential PET-MAD (PET-MAD-S 1.6, learned from r²SCAN without spin), with D3(BJ) added. From 3 choices of reacting atoms it relaxed 80 poses with the bonds half made, tried to climb from 16 of them to saddles, and drove the bonds from 10 other starts, and found 10 paths, repeats included. The choices were of these sorts: end on; side on. One of the lowest paths was then tried in DFT. A lower path, or another reaction altogether, may exist. Any barrier between the gas and the path's start wasn't searched for in DFT. Beside those counts, a second search from 40 new starts, with another learned potential, offered DFT no further path. Paths that begin after some other reaction were refused.", "zero_point_terms": "They are harmonic, from the vibrations of 8 atoms at and around the reacting bonds, with all the others held. DFT's are from central differences of 0.03 Å, which soften the turning of an X–H, so that a free H₂'s or HF's reads up to about 200i cm⁻¹. "}, "known_errors": ["Where 17 saddles from the same search were set against experiments, mostly for small molecules on silicon and metals, r²SCAN+rVV10's energy from the gas was off by 0.38 eV on average (70% of their mean size), and too low in 16. Against seven measured activation energies of eliminations from silanes, halodisilanes and germanes in the gas, r²SCAN+rVV10 with zero-point terms was off by 0.18 eV on average (8%), and missed our mark on the changes between like reactions (0.28 eV off, or about 100% of their mean size). On those molecules ωB97M-V (7%) and CCSD(T) (5%) met our marks. The highest step of one atom's removal didn't predict the measured activation energies of eight whole etches of Si and SiO₂, and missed our mark. Three of those, all by halogens or their atoms, had a stage for which no path to a stable product was found, and the other five were off by 0.8 eV on average (about 80%). These checks, and any counts of repeated searches, are from calculations in our DFT code, another code. The quickest 26 of 28 steps that were searched afresh in both codes had the same sort of outcome, though in one a search found only a part of the path. Their r²SCAN+rVV10 barriers and other energies differed by a mean 0.018 eV (under 2%), and by at most 0.05 eV but for two reaction energies (0.13 and 0.28 eV), whose searches probably found different products. The other 2 weren't compared.", "In a random 44 steps with a whole barrier, a harder search from another seed moved that by a mean 0.04 eV (3%), and lowered no highest saddle by over 0.05 eV, but in two it found only a barrier 0.3 or 0.5 eV (5 or 48%) higher. Of eight with a partial or stray path, it lowered one by 1.05 eV (75% of those barriers' mean). Of 11 with no barrier, it gave a saddle in one. ", "Energies are electronic ones, extrapolated to no smearing, with no zero-point, thermal or entropy terms and no spin–orbit coupling. They hold for this slab and coverage, and the slab's size wasn't varied for this case.", "Only this bond was searched, so the etchant may react more easily at another. ", "One dopant atom in so small a slab is very heavy doping (about 2% of its Si atoms), with no depletion layer. Where its carrier leaves the band for the reacting site, the k-mesh is coarse: in our DFT code a finer one lowered two such barriers on B-doped Si by 0.09 eV (6%). "], "doubts": ["This is the flat monohydride, whereas a wafer that was last cleaned in HF is rougher and richer in H.", "Some of these results are doubtful; see the notes after them."], "reacting_bonds": {"mechanism_searched": "A search for the cleavage of just this bond found no path from the whole etchant and surface. So this one asked only for one F–F bond's parting beside it, and the equation tells what followed.", "how_the_search_began": "end on", "bonds_to_break": ["F81–F82"], "pairs_that_the_search_drew_together": ["Si49–F81"]}, "outcome": "No barrier was found along this path. DFT followed it downhill to the reacted state. It starts 1.38 eV below the reactants apart, with the gas's nearest atom 2.4 Å from one of the surface's.", "values": [{"quantity": "barrier from the path's start to its end", "definition": "No saddle was found, in r²SCAN+rVV10. The other methods didn't test that.", "eV": {"r²SCAN+rVV10": 0.0}}, {"quantity": "reaction energy", "definition": "The energy of the path's end less that of the reactants apart. It's negative where the step releases energy. The product is the minimum in which this path ends, and may not be the lowest.", "eV": {"r²SCAN+rVV10": -6.82, "HSE06-D3(BJ)": -6.55, "rev-vdW-DF2": -6.49, "RPBE": -5.96}, "agreement": "The slab's 3 methods with dispersion agree on the sign, and span 0.33 eV, or 5% of r²SCAN+rVV10's value. RPBE, without dispersion, has the same sign as r²SCAN+rVV10.", "zero_point_term_to_add_eV": {"r²SCAN+rVV10": 0.08}}], "notes": ["HSE06-D3(BJ)'s values, and any that build on them, are less sure for the surface before the step and the path's end, where r²SCAN+rVV10's gap is under 0.3 eV, since exact exchange on so few k-points can open a false gap."], "states": {"about": "All of these are r²SCAN+rVV10's, unless a key names another method. An atom's number is its place in the cell, and a bonded neighbour is any atom within about 1.3 times the sum of the covalent radii, which at a saddle can be a mere contact. Energies count from the surface before the step, with any arriving gas far away. Stiff vibrations are the harmonic ones above 1300 cm⁻¹, of the atoms around the reacting bonds alone. An atom's moment is that within its Voronoi cell. A slab's gap and edges are those of the whole thin slab at its k-points, surface states and underside included, so they aren't the material's own. Those points omit Γ, so they can overstate even the slab's gap, and serve only to compare states. Where a molecule has no bound empty level, its LUMO is a state of its box. The dipole is the whole cell's, and is positive where its positive end is on top. Bader's charges are left out where their basins were doubtful, and on a slab with covalent bonds between like atoms, where their signs can mislead. Hirshfeld's are on another scale, and are usually several times smaller. ", "in_order": [{"state": "the surface before the step", "is": "a minimum", "stiff_vibrations_per_cm": [2153, 2159], "bonded_neighbours_Å": {"Si49": "H73 1.49, Si48 2.34, Si41 2.35, Si52 2.40"}, "hirshfeld_charges_e": {"Si49": 0.07}, "moments_muB": {"cell": 1.0}, "gap_eV": {"r²SCAN+rVV10": 0.0, "HSE06-D3(BJ)": 0.0}, "dipole_e_Å": 0.07}, {"state": "the arriving gas", "is": "a molecule of F₂", "lengths_Å": {"F81–F82": 1.4}, "bonded_neighbours_Å": {"F81": "F82 1.40", "F82": "F81 1.40"}, "hirshfeld_charges_e": {"F81": 0.0, "F82": 0.0}, "homo_lumo_gap_eV": {"r²SCAN+rVV10": 4.66, "HSE06-D3(BJ)": 7.13}}, {"state": "the path's start", "is": "no minimum, but the point from which DFT's free relaxation began, as the potential's search placed it", "energy_eV": -1.38, "lengths_Å": {"F81–F82": 2.03, "Si49–F81": 2.89}}, {"state": "the path's end", "is": "a minimum", "energy_eV": -6.82, "lengths_Å": {"F81–F82": 2.47, "Si49–F81": 1.6}, "stiff_vibrations_per_cm": [2133, 2143], "bonded_neighbours_Å": {"Si49": "H73 1.50, F81 1.60, Si52 2.37, Si41 2.42", "F81": "Si49 1.60", "F82": "Si48 1.63"}, "hirshfeld_charges_e": {"Si49": 0.25, "F81": -0.2, "F82": -0.16}, "moments_muB": {"cell": 1.0}, "gap_eV": {"r²SCAN+rVV10": 0.04, "HSE06-D3(BJ)": 0.12}, "dipole_e_Å": -0.08, "other_bonds_since_the_reactants": "Si48–F82 formed, and Si48–Si49 parted"}]}, "structures": {"about": "Positions in Å of the reacting groups and the atoms that hold them, with the vacuum along +z. The minima and saddles are r²SCAN+rVV10's. The slab is periodic in its plane, so two bonded atoms may be printed a cell apart.", "the path's start": "Si41 4.09 6.67 13.83; Si48 1.44 4.00 13.86; Si49 3.19 4.89 15.20; Si52 4.89 3.21 15.13; H73 2.83 5.53 16.49; F81 2.95 3.40 17.66; F82 2.31 3.38 19.58", "the path's end": "Si41 4.22 6.73 13.91; Si48 1.20 3.96 13.60; Si49 4.19 5.13 15.72; Si52 5.15 3.08 15.00; H73 5.31 5.64 16.57; F81 3.00 5.06 16.79; F82 1.90 5.08 14.57"}, "notes_on_the_results": {"doubts": ["By the path's end, Si48–Si49 parted too. The search didn't ask for that, and the energies include it.", "In the surface before the step and the path's end the slab has no gap over its k-points, as where a carrier spreads through it, so its total moment is only the one that was imposed. "]}, "run_times": ["r²SCAN+rVV10 relaxation in VASP, with the learned potential PET-MAD choosing the steps (80 atoms): 327 s on 16 vCPUs (AMD EPYC).", "r²SCAN+rVV10 single point in VASP, after a rough start in RPBE, 7 runs (80 to 82 atoms): 419 to 1,094 s each on 32 vCPUs (AMD EPYC, Intel Xeon).", "search for the step's paths with the learned potential PET-MAD and D3(BJ), 2 runs (82 atoms): 790 to 4,374 s each on 16 vCPUs (AMD EPYC).", "starts for a second search with the learned potential PET-MAD and D3(BJ), 2 runs (82 atoms): 184 to 250 s each on 8 vCPUs (AMD EPYC).", "searches for saddles and their ends with a learned potential, and not DFT, 2 runs (82 atoms): 120 to 232 s each on one shared H100.", "r²SCAN+rVV10 relaxation in VASP, with the learned potential PET-MAD choosing the steps, 4 runs (80 to 82 atoms): 367 to 1,203 s each on 32 vCPUs (AMD EPYC).", "r²SCAN+rVV10 relaxation of a molecule in VASP, with the learned potential PET-MAD choosing the steps (2 atoms): 123 s on 8 vCPUs (AMD EPYC).", "r²SCAN+rVV10 single point of a molecule in VASP, after a rough start in RPBE (2 atoms): 95 s on 8 vCPUs (AMD EPYC).", "r²SCAN+rVV10 search for saddles and their ends in VASP, with the learned potential PET-MAD choosing the steps, 2 runs (82 atoms): 8,632 to 30,928 s each on 32 vCPUs (AMD EPYC, Intel Xeon).", "search for the lowest product with the learned potential PET-MAD and D3(BJ) (82 atoms): 221 s on 16 vCPUs (AMD EPYC).", "rev-vdW-DF2 single point of a molecule in VASP, after a rough start in RPBE (2 atoms): 82 s on 8 vCPUs (AMD EPYC).", "RPBE single point of a molecule in VASP, after a rough start in RPBE (2 atoms): 48 s on 8 vCPUs (AMD EPYC).", "HSE06-D3(BJ) single point of a molecule in VASP, after a rough start in RPBE (2 atoms): 30 s on 8 vCPUs (AMD EPYC).", "rev-vdW-DF2 single point in VASP, after a rough start in RPBE, 3 runs (80 to 82 atoms): 461 to 741 s each on 16 vCPUs (AMD EPYC, Intel Xeon).", "RPBE single point in VASP, after a rough start in RPBE, 3 runs (80 to 82 atoms): 249 to 679 s each on 16 vCPUs (AMD EPYC, Intel Xeon).", "HSE06-D3(BJ) single point in VASP, after a rough start in RPBE, 3 runs (80 to 82 atoms): 718 to 1,462 s each on 32 vCPUs (AMD EPYC, Intel Xeon).", "r²SCAN+rVV10 force constants by finite differences in VASP, 4 runs (80 to 82 atoms): 3,391 to 10,032 s each on 32 vCPUs (AMD EPYC, Intel Xeon).", "r²SCAN+rVV10 force constants by finite differences in VASP (2 atoms): 323 s on 8 vCPUs (AMD EPYC).", "search for open lines to the bond with the learned potential PET-MAD and D3(BJ) (82 atoms): 730 s on 16 vCPUs (AMD EPYC).", "r²SCAN+rVV10 search for a direct attack in VASP, with the learned potential PET-MAD choosing the steps (82 atoms): 21,917 s on 32 vCPUs (Intel Xeon).", "search for an intact product with the learned potential PET-MAD and D3(BJ) (82 atoms): 286 s on 16 vCPUs (AMD EPYC)."]}